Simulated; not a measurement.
{"material": "GdB₂ on β-Ga₂O₃(001)", "family": "contacts to zinc oxide and gallium oxide", "design": {"semiconductor": "beta-Ga2O3", "face": "(001)", "contact": "GdB2"}, "name": "GdB₂ on β-Ga₂O₃(001)", "semiconductor": "beta-Ga2O3", "semiconductor_face": "(001)", "contact": "GdB2", "contact_structure": "relaxed from COD 1510702", "contact_space_group": "P6/mmm", "spin": "none, so any magnetic order is left out", "terminating_element": null, "segregated_element": null, "method": "Periodic cells of alternating semiconductor and contact, each with two interfaces and its own orientation of the contact, which takes the strain. The learned potential PET-MAD chose each cell's endings and arrangement. Our DFT code then relaxed all but the semiconductor's middle in r²SCAN (PAW, 480 eV). A barrier joins r²SCAN's Fermi level to the bulk's HSE06 band edges through the electrostatic potential in that middle. It and the interface energy are means of the cell's two interfaces. The interface energy is against the bulk semiconductor and the strained contact, whose strain energy is the learned potential's, at the chemical potentials given, which are in the middle of any range that is left free, and against the pure element for any added atoms. That with no reservoir has each cell at the potentials that favour it least, of those that the two crystals allow. A relaxation has settled once its forces are under 0.12 eV/Å and the next step promises under 0.03 eV, or once they are under 0.35 eV/Å and two steps have gained under 0.03 eV.", "check_against_measurements": {"summary": "This method failed its comparison with measurements on such contacts. Against published electron barriers of 28 contacts on ZnO and β-Ga₂O₃, it was 0.57 eV off (root mean square), and 0.28 eV too low on average. The difference between two contacts was 0.75 eV off, which is worse than the 0.25 eV of predicting none, as it makes barriers vary with the metal far more than measured ones do. Compounds and interface energies are unchecked. That comparison came before the search was made to favour stoichiometric faces, and a rerun of most of its cases was still worse than predicting none. The calculated gaps of ZnO and β-Ga₂O₃ are only 2.50 and 4.19 eV, against a measured 3.35 (as quoted in Allen's thesis, University of Canterbury, 2008) and 4.88 (as quoted by Mock et al., Physical Review B 96, 245205, 2017), so hole barriers are probably too low. So these values are this method's, and aren't known to be a real contact's.", "properties": {}}, "known_limit": "Where our DFT code holds a lanthanide's 4f shell in the core, it uses pslibrary's PAW files with an added f projector. That projector was set by agreement with VASP, so a repeat in VASP isn't wholly independent.", "notes": ["the 4f electrons of Gd are held in the core, as for a trivalent atom", "every interface is clean and at 0 K; the search lets the outer 3 to 4 Å of each crystal mix, which for a reactive metal can take up most or all of the contact, as that may be only 11 Å thick", "the search is short and can miss the lowest arrangement, and the barriers have no image lowering or band bending", "the k-mesh is shifted to leave out the zone's centre, so states at a band's very edge aren't sampled; a negative barrier means that the Fermi level lies in the band, and its size is rough", "the learned potential was given Y in place of Gd", "in choosing the cells, any more or less O than a stoichiometric face has was priced at whichever end of the semiconductor's range of chemical potentials favours it least"], "caution": "Some of these results are doubtful; see the notes after them.", "electron_barrier_eV": -0.04, "hole_barrier_eV": 4.23, "hse06_band_gap_eV": 4.19, "interface_energy_J_per_m2": -2.8, "interface_energy_with_no_reservoir_J_per_m2": -0.21, "values_are": "means over the cells", "cells_without_a_result": 0, "barrier_standard_error_eV": 0.16, "barrier_standard_error_is": "from the 0.27 eV by which such a contact's cells usually scatter", "chemical_potentials_against_the_elements_eV": {"Ga": -2.61, "O": -1.74, "Gd": -0.86, "B": -0.43}, "cells": [{"contact_face": "(10-10)", "contact_strains_percent": [-0.5, -4.6], "area_angstrom2": 74.5, "formula": "B48Ga64Gd30O107", "electron_barrier_eV": 0.1, "hole_barrier_eV": 4.09, "interface_energy_J_per_m2": -3.05, "rough_electron_barriers_at_the_semiconductors_upper_and_lower_faces_from_the_field_in_its_middle_eV": [0.24, -0.04], "k_mesh": [4, 4, 1], "largest_force_eV_per_angstrom": 0.112, "relaxation_settled": true, "thickest_mixed_layer_angstrom": 0.7, "contact_atoms": 78, "contact_atoms_over_3.6_angstrom_from_the_semiconductors": 44, "structure_from_the_learned_potential": {"lattice_angstrom": [[4.557, 6.128, 0.0], [-7.596, 6.128, 0.0], [-0.983, 0.214, 38.084]], "species": ["Gd", "Gd", "Gd", "Gd", "Gd", "Gd", "B", "B", "B", "B", "B", "B", "B", "B", "B", "B", "B", "B", "O", "Gd", "Gd", "Gd", "Gd", "Gd", "Gd", "O", "O", "O", "O", "O", "O", "O", "O", "Ga", "Ga", "Ga", "Ga", "O", "O", "O", "O", "Ga", "Ga", "Ga", "Ga", "O", "O", "O", "O", "O", "O", "O", "O", "Ga", "Ga", "Ga", "Ga", "O", "O", "O", "O", "Ga", "Ga", "Ga", "Ga", "O", "O", "O", "O", "O", "O", "O", "O", "Ga", "Ga", "Ga", "Ga", "O", "O", "O", "O", "Ga", "Ga", "Ga", "Ga", "O", "O", "O", "O", "O", "O", "O", "O", "Ga", "Ga", "Ga", "Ga", "O", "O", "O", "O", "Ga", "Ga", "Ga", "Ga", "O", "O", "O", "O", "O", "O", "O", "O", "Ga", "Ga", "Ga", "Ga", "O", "O", "O", "O", "Ga", "Ga", "Ga", "Ga", "O", "O", "O", "O", "O", "O", "O", "O", "Ga", "Ga", "Ga", "Ga", "O", "O", "O", "O", "Ga", "Ga", "Ga", "Ga", "O", "O", "O", "O", "O", "O", "O", "O", "Ga", "Ga", "Ga", "Ga", "O", "O", "O", "O", "Ga", "Ga", "Ga", "Ga", "O", "O", "O", "O", "O", "O", "O", "O", "Ga", "Ga", "Ga", "Ga", "O", "O", "O", "O", "Ga", "Ga", "Ga", "Ga", "O", "O", "O", "O", "O", "O", "O", "O", "Gd", "Gd", "Gd", "Gd", "Gd", "O", "Gd", "O", "B", "B", "B", "B", "B", "B", "B", "B", "B", "B", "B", "B", "Gd", "Gd", "Gd", "Gd", "Gd", "Gd", "B", "B", "B", "B", "B", "B", "B", "B", "B", "B", "B", "B", "Gd", "Gd", "Gd", "Gd", "Gd", "Gd", "B", "B", "B", "B", "B", "B", "B", "B", "B", "B", "B", "B"], "cartesian_positions_angstrom": [[0.875, 6.633, -16.112], [-3.819, 5.713, -16.074], [-6.41, 7.679, -16.073], [-4.132, 10.775, -16.067], [-1.356, 3.659, -16.073], [-1.623, 8.665, -16.061], [-1.235, 1.088, -15.245], [-6.273, 5.139, -15.219], [-3.774, 3.118, -15.141], [-4.008, 8.219, -15.044], [1.041, 4.103, -14.98], [-1.457, 6.176, -14.736], [-5.008, 4.137, -14.577], [-5.28, 9.216, -14.492], [-0.046, 0.112, -14.348], [-2.507, 2.034, -14.352], [-0.186, 5.148, -14.302], [-2.738, 7.198, -14.241], [1.947, 7.737, -12.982], [-0.198, 2.529, -12.945], [-2.85, 4.844, -12.774], [-0.298, 7.73, -12.759], [2.309, 5.413, -12.735], [-1.797, 11.129, -12.586], [-4.351, 7.995, -12.321], [1.56, 3.472, -11.847], [-4.586, 3.701, -11.795], [-3.227, 9.787, -11.795], [-1.386, 3.831, -11.672], [-3.112, 6.318, -10.931], [0.033, 6.424, -10.903], [-5.983, 6.374, -10.896], [3.046, 6.144, -10.746], [1.488, 3.294, -10.019], [0.021, 9.405, -9.997], [-1.52, 3.277, -9.967], [-3.027, 9.44, -9.972], [-1.525, 8.413, -9.94], [-0.011, 2.249, -9.918], [-4.549, 8.416, -9.906], [1.533, 8.429, -9.79], [-1.51, 6.5, -9.688], [1.51, 6.531, -9.594], [-0.019, 0.387, -9.58], [-4.548, 6.5, -9.518], [-1.53, 4.726, -8.853], [1.484, 4.684, -8.852], [-4.561, 4.678, -8.833], [-2.988, 10.834, -8.83], [-3.046, 6.738, -8.182], [0.0, 6.736, -8.17], [-6.072, 6.739, -8.166], [3.043, 6.718, -8.126], [-0.007, 4.893, -7.399], [-3.028, 4.88, -7.381], [3.031, 4.888, -7.371], [-1.514, 10.998, -7.372], [-4.554, 9.078, -7.209], [-0.012, 2.949, -7.202], [-1.516, 9.062, -7.198], [-3.035, 2.957, -7.143], [0.004, 8.06, -6.825], [-3.038, 8.067, -6.825], [-6.082, 8.086, -6.825], [-1.522, 1.939, -6.808], [-3.035, 11.344, -6.268], [-4.554, 5.232, -6.27], [1.51, 5.214, -6.27], [-1.517, 5.235, -6.268], [-0.002, 7.614, -5.06], [-1.517, 1.479, -5.052], [-3.041, 7.619, -5.065], [-6.077, 7.623, -5.067], [-3.038, 10.878, -4.484], [-4.557, 4.751, -4.484], [1.519, 4.751, -4.484], [-1.519, 4.751, -4.484], [0.0, 3.757, -4.196], [-4.557, 9.885, -4.196], [-3.038, 3.757, -4.196], [-1.519, 9.885, -4.196], [0.0, 1.848, -3.866], [-4.557, 7.976, -3.866], [1.519, 7.976, -3.866], [-1.519, 7.976, -3.866], [-3.038, 12.213, -3.178], [-4.557, 6.085, -3.178], [1.519, 6.085, -3.178], [-1.519, 6.085, -3.178], [0.0, 8.141, -2.462], [-1.519, 2.013, -2.462], [-3.038, 8.141, -2.462], [-6.076, 8.141, -2.462], [0.0, 6.251, -1.775], [3.038, 6.251, -1.775], [-3.038, 6.251, -1.775], [-6.076, 6.251, -1.775], [0.0, 4.341, -1.445], [3.038, 4.341, -1.445], [-3.038, 4.341, -1.445], [-1.519, 10.469, -1.445], [0.0, 9.476, -1.156], [-1.519, 3.348, -1.156], [-3.038, 9.476, -1.156], [1.519, 3.348, -1.156], [0.0, 0.476, -0.616], [-4.557, 6.604, -0.616], [1.519, 6.604, -0.616], [-1.519, 6.604, -0.616], [0.0, 9.008, 0.616], [-1.519, 2.88, 0.616], [-3.038, 9.008, 0.616], [1.519, 2.88, 0.616], [0.0, 0.008, 1.156], [-4.557, 6.136, 1.156], [1.519, 6.136, 1.156], [-1.519, 6.136, 1.156], [0.0, 5.143, 1.445], [3.038, 5.143, 1.445], [-3.038, 5.143, 1.445], [-6.076, 5.143, 1.445], [0.0, 3.233, 1.775], [-4.557, 9.361, 1.775], [-3.038, 3.233, 1.775], [-1.519, 9.361, 1.775], [0.0, 1.343, 2.462], [-4.557, 7.471, 2.462], [1.519, 7.471, 2.462], [-1.519, 7.471, 2.462], [0.0, 9.527, 3.178], [-1.519, 3.399, 3.178], [-3.038, 9.527, 3.178], [1.519, 3.399, 3.178], [0.0, 7.636, 3.866], [-1.519, 1.509, 3.866], [-3.038, 7.636, 3.866], [-6.076, 7.636, 3.866], [0.0, 5.727, 4.196], [3.038, 5.727, 4.196], [-3.038, 5.727, 4.196], [-6.076, 5.727, 4.196], [-4.557, 4.734, 4.484], [-1.519, 4.734, 4.484], [-3.038, 10.861, 4.484], [1.519, 4.734, 4.484], [-0.001, 1.862, 5.066], [-4.561, 8.007, 5.049], [1.524, 7.993, 5.057], [-1.518, 7.998, 5.06], [-4.562, 4.249, 6.266], [-1.521, 4.256, 6.268], [-3.028, 10.396, 6.27], [1.514, 4.271, 6.269], [-4.555, 7.543, 6.806], [1.524, 7.548, 6.817], [0.005, 1.399, 6.824], [-1.522, 7.554, 6.828], [-3.041, 6.528, 7.134], [0.004, 6.557, 7.187], [-6.067, 6.535, 7.189], [3.037, 6.533, 7.213], [-0.007, 4.627, 7.374], [3.047, 4.592, 7.371], [-3.051, 4.608, 7.378], [-1.51, 10.719, 7.404], [-4.566, 8.891, 8.122], [-3.026, 2.755, 8.15], [-0.01, 2.744, 8.17], [-1.52, 8.873, 8.176], [-1.493, 4.831, 8.819], [1.471, 4.77, 8.831], [-4.566, 4.763, 8.85], [-3.01, 10.922, 8.852], [-1.534, 3.002, 9.491], [1.541, 2.96, 9.575], [-3.024, 9.076, 9.611], [-0.009, 9.103, 9.698], [-3.065, 7.176, 9.784], [-6.084, 7.228, 9.896], [3.008, 7.196, 9.928], [0.008, 7.18, 9.963], [-4.571, 6.204, 9.976], [1.499, 6.144, 9.991], [0.018, 0.058, 10.012], [-1.556, 6.203, 10.026], [-4.568, 9.46, 10.742], [-2.94, 3.271, 10.811], [-0.113, 3.096, 10.925], [-1.555, 9.165, 10.919], [-4.718, 5.696, 11.695], [1.729, 5.752, 11.813], [-1.581, 5.79, 11.833], [-3.11, 12.135, 11.841], [-1.725, 1.481, 12.28], [0.191, 4.513, 12.581], [-3.938, 10.233, 12.751], [-3.379, 4.543, 12.781], [-1.37, 7.87, 12.838], [0.841, 8.37, 13.013], [-5.955, 6.923, 13.0], [-3.636, 7.91, 13.046], [1.422, 3.253, 14.398], [-3.709, 7.469, 14.406], [-1.432, 10.451, 14.406], [1.044, 8.408, 14.435], [3.629, 6.405, 14.545], [-1.196, 5.34, 14.605], [-2.695, 11.509, 15.014], [-2.439, 6.368, 15.182], [2.364, 7.389, 15.199], [-0.188, 9.458, 15.228], [0.078, 4.335, 15.234], [-4.996, 8.402, 15.299], [2.482, 4.839, 16.117], [-4.867, 5.86, 16.13], [0.199, 1.802, 16.129], [-2.577, 8.984, 16.166], [-2.337, 3.813, 16.182], [-0.057, 6.875, 16.185], [-4.992, 8.41, 17.176], [-2.709, 11.498, 17.275], [0.083, 4.327, 17.17], [2.357, 7.404, 17.177], [-2.475, 6.388, 17.176], [-0.182, 9.453, 17.173], [1.342, 3.308, 18.095], [3.624, 6.383, 18.098], [-1.195, 5.357, 18.073], [1.086, 8.424, 18.096], [-3.727, 7.407, 18.079], [-1.459, 10.478, 18.105], [-1.07, 2.8, 19.071], [1.219, 5.872, 19.063], [-3.614, 4.837, 19.054], [-1.314, 7.935, 19.05], [-6.128, 6.896, 19.084], [-3.858, 9.96, 19.091], [1.333, 3.318, 20.054], [3.613, 6.392, 20.054], [-1.203, 5.36, 20.009], [1.082, 8.426, 20.049], [-3.708, 7.396, 20.02], [-1.442, 10.465, 20.076], [0.065, 4.337, 20.903], [2.339, 7.423, 20.973], [-2.454, 6.381, 20.765], [-0.177, 9.442, 20.961], [-4.988, 8.427, 20.952], [-2.702, 11.488, 20.984]]}, "structure_relaxed_in_r2scan": {"lattice_angstrom": [[4.557, 6.128, 0.0], [-7.596, 6.128, 0.0], [-0.978, 0.247, 38.273]], "species": ["Gd", "Gd", "Gd", "Gd", "Gd", "Gd", "B", "B", "B", "B", "B", "B", "B", "B", "B", "B", "B", "B", "O", "Gd", "Gd", "Gd", "Gd", "Gd", "Gd", "O", "O", "O", "O", "O", "O", "O", "O", "Ga", "Ga", "Ga", "Ga", "O", "O", "O", "O", "Ga", "Ga", "Ga", "Ga", "O", "O", "O", "O", "O", "O", "O", "O", "Ga", "Ga", "Ga", "Ga", "O", "O", "O", "O", "Ga", "Ga", "Ga", "Ga", "O", "O", "O", "O", "O", "O", "O", "O", "Ga", "Ga", "Ga", "Ga", "O", "O", "O", "O", "Ga", "Ga", "Ga", "Ga", "O", "O", "O", "O", "O", "O", "O", "O", "Ga", "Ga", "Ga", "Ga", "O", "O", "O", "O", "Ga", "Ga", "Ga", "Ga", "O", "O", "O", "O", "O", "O", "O", "O", "Ga", "Ga", "Ga", "Ga", "O", "O", "O", "O", "Ga", "Ga", "Ga", "Ga", "O", "O", "O", "O", "O", "O", "O", "O", "Ga", "Ga", "Ga", "Ga", "O", "O", "O", "O", "Ga", "Ga", "Ga", "Ga", "O", "O", "O", "O", "O", "O", "O", "O", "Ga", "Ga", "Ga", "Ga", "O", "O", "O", "O", "Ga", "Ga", "Ga", "Ga", "O", "O", "O", "O", "O", "O", "O", "O", "Ga", "Ga", "Ga", "Ga", "O", "O", "O", "O", "Ga", "Ga", "Ga", "Ga", "O", "O", "O", "O", "O", "O", "O", "O", "Gd", "Gd", "Gd", "Gd", "Gd", "O", "Gd", "O", "B", "B", "B", "B", "B", "B", "B", "B", "B", "B", "B", "B", "Gd", "Gd", "Gd", "Gd", "Gd", "Gd", "B", "B", "B", "B", "B", "B", "B", "B", "B", "B", "B", "B", "Gd", "Gd", "Gd", "Gd", "Gd", "Gd", "B", "B", "B", "B", "B", "B", "B", "B", "B", "B", "B", "B"], "cartesian_positions_angstrom": [[0.821, 6.603, -16.191], [-3.754, 5.664, -16.154], [-6.42, 7.622, -16.144], [-4.117, 10.765, -16.14], [-1.384, 3.642, -16.167], [-1.588, 8.628, -16.154], [-1.256, 1.081, -15.347], [-6.223, 5.079, -15.372], [-3.768, 3.086, -15.176], [-3.999, 8.193, -15.168], [1.044, 4.079, -15.154], [-1.432, 6.161, -14.687], [-5.003, 4.102, -14.612], [-5.278, 9.186, -14.562], [-0.102, 0.104, -14.428], [-2.532, 2.009, -14.44], [-0.201, 5.09, -14.356], [-2.711, 7.172, -14.278], [1.956, 7.75, -13.054], [-0.188, 2.555, -13.034], [-2.842, 4.873, -12.742], [-0.289, 7.837, -12.794], [2.339, 5.426, -12.799], [-1.795, 11.175, -12.703], [-4.332, 8.071, -12.4], [1.544, 3.485, -11.845], [-4.579, 3.747, -11.732], [-3.24, 9.866, -11.771], [-1.368, 3.807, -11.659], [-3.103, 6.305, -10.873], [0.016, 6.458, -10.861], [-6.006, 6.343, -10.826], [3.018, 6.176, -10.723], [1.482, 3.303, -10.037], [0.009, 9.415, -9.972], [-1.519, 3.27, -9.967], [-3.043, 9.468, -9.982], [-1.546, 8.438, -9.891], [-0.003, 2.266, -9.802], [-4.554, 8.429, -9.888], [1.523, 8.447, -9.716], [-1.518, 6.514, -9.692], [1.501, 6.543, -9.606], [-0.007, 0.386, -9.632], [-4.555, 6.513, -9.533], [-1.529, 4.724, -8.824], [1.481, 4.685, -8.83], [-4.557, 4.687, -8.784], [-3.002, 10.844, -8.8], [-3.052, 6.745, -8.147], [-0.004, 6.74, -8.129], [-6.058, 6.741, -8.119], [3.035, 6.724, -8.094], [-0.01, 4.902, -7.409], [-3.029, 4.894, -7.391], [3.03, 4.905, -7.39], [-1.513, 11.023, -7.377], [-4.554, 9.096, -7.144], [-0.012, 2.968, -7.106], [-1.515, 9.084, -7.123], [-3.034, 2.974, -7.063], [0.006, 8.071, -6.82], [-3.037, 8.078, -6.827], [-6.081, 8.094, -6.826], [-1.522, 1.942, -6.809], [-3.037, 11.351, -6.246], [-4.551, 5.241, -6.242], [1.511, 5.219, -6.25], [-1.52, 5.245, -6.246], [-0.002, 7.63, -5.032], [-1.517, 1.495, -5.025], [-3.04, 7.64, -5.041], [-6.075, 7.642, -5.041], [-3.038, 10.878, -4.484], [-4.557, 4.751, -4.484], [1.519, 4.751, -4.484], [-1.519, 4.751, -4.484], [0.0, 3.757, -4.196], [-4.557, 9.885, -4.196], [-3.038, 3.757, -4.196], [-1.519, 9.885, -4.196], [0.0, 1.848, -3.866], [-4.557, 7.976, -3.866], [1.519, 7.976, -3.866], [-1.519, 7.976, -3.866], [-3.038, 12.213, -3.178], [-4.557, 6.085, -3.178], [1.519, 6.085, -3.178], [-1.519, 6.085, -3.178], [0.0, 8.141, -2.462], [-1.519, 2.013, -2.462], [-3.038, 8.141, -2.462], [-6.076, 8.141, -2.462], [0.0, 6.251, -1.775], [3.038, 6.251, -1.775], [-3.038, 6.251, -1.775], [-6.076, 6.251, -1.775], [0.0, 4.341, -1.445], [3.038, 4.341, -1.445], [-3.038, 4.341, -1.445], [-1.519, 10.469, -1.445], [0.0, 9.476, -1.156], [-1.519, 3.348, -1.156], [-3.038, 9.476, -1.156], [1.519, 3.348, -1.156], [0.0, 0.476, -0.616], [-4.557, 6.604, -0.616], [1.519, 6.604, -0.616], [-1.519, 6.604, -0.616], [0.0, 9.008, 0.616], [-1.519, 2.88, 0.616], [-3.038, 9.008, 0.616], [1.519, 2.88, 0.616], [0.0, 0.008, 1.156], [-4.557, 6.136, 1.156], [1.519, 6.136, 1.156], [-1.519, 6.136, 1.156], [0.0, 5.143, 1.445], [3.038, 5.143, 1.445], [-3.038, 5.143, 1.445], [-6.076, 5.143, 1.445], [0.0, 3.233, 1.775], [-4.557, 9.361, 1.775], [-3.038, 3.233, 1.775], [-1.519, 9.361, 1.775], [0.0, 1.343, 2.462], [-4.557, 7.471, 2.462], [1.519, 7.471, 2.462], [-1.519, 7.471, 2.462], [0.0, 9.527, 3.178], [-1.519, 3.399, 3.178], [-3.038, 9.527, 3.178], [1.519, 3.399, 3.178], [0.0, 7.636, 3.866], [-1.519, 1.509, 3.866], [-3.038, 7.636, 3.866], [-6.076, 7.636, 3.866], [0.0, 5.727, 4.196], [3.038, 5.727, 4.196], [-3.038, 5.727, 4.196], [-6.076, 5.727, 4.196], [-4.557, 4.734, 4.484], [-1.519, 4.734, 4.484], [-3.038, 10.861, 4.484], [1.519, 4.734, 4.484], [-0.002, 1.845, 5.037], [-4.561, 7.991, 5.021], [1.522, 7.974, 5.031], [-1.519, 7.982, 5.031], [-4.564, 4.234, 6.24], [-1.526, 4.245, 6.238], [-3.034, 10.386, 6.246], [1.512, 4.264, 6.245], [-4.561, 7.538, 6.805], [1.52, 7.537, 6.816], [0.002, 1.395, 6.822], [-1.53, 7.539, 6.822], [-3.049, 6.507, 7.051], [-0.002, 6.536, 7.11], [-6.072, 6.514, 7.1], [3.036, 6.517, 7.144], [-0.013, 4.606, 7.377], [3.042, 4.578, 7.386], [-3.055, 4.59, 7.388], [-1.514, 10.703, 7.408], [-4.571, 8.885, 8.086], [-3.024, 2.743, 8.116], [-0.025, 2.748, 8.117], [-1.529, 8.864, 8.133], [-1.514, 4.825, 8.772], [1.476, 4.772, 8.798], [-4.578, 4.757, 8.812], [-3.021, 10.919, 8.818], [-1.548, 2.992, 9.502], [1.506, 2.965, 9.61], [-3.037, 9.057, 9.603], [-0.027, 9.093, 9.718], [-3.074, 7.155, 9.704], [-6.097, 7.215, 9.795], [3.009, 7.193, 9.902], [0.002, 7.156, 9.905], [-4.584, 6.202, 9.963], [1.504, 6.139, 9.991], [0.012, 0.052, 10.008], [-1.566, 6.191, 10.009], [-4.565, 9.427, 10.71], [-2.976, 3.27, 10.773], [-0.097, 3.148, 10.821], [-1.574, 9.132, 10.875], [-4.757, 5.675, 11.657], [1.733, 5.718, 11.785], [-1.62, 5.746, 11.778], [-3.097, 12.111, 11.813], [-1.728, 1.427, 12.368], [0.191, 4.476, 12.66], [-3.941, 10.197, 12.768], [-3.406, 4.529, 12.792], [-1.37, 7.756, 12.902], [0.84, 8.377, 13.054], [-5.953, 6.911, 13.033], [-3.652, 7.868, 13.08], [1.454, 3.261, 14.459], [-3.687, 7.466, 14.456], [-1.42, 10.48, 14.444], [1.032, 8.413, 14.476], [3.654, 6.403, 14.569], [-1.169, 5.374, 14.607], [-2.682, 11.504, 15.095], [-2.431, 6.39, 15.232], [2.376, 7.387, 15.271], [-0.18, 9.462, 15.272], [0.09, 4.356, 15.337], [-4.985, 8.404, 15.367], [2.507, 4.843, 16.161], [-4.856, 5.866, 16.185], [0.221, 1.821, 16.168], [-2.551, 8.994, 16.201], [-2.32, 3.837, 16.192], [-0.057, 6.868, 16.227], [-4.977, 8.415, 17.242], [-2.716, 11.495, 17.337], [0.101, 4.33, 17.219], [2.365, 7.409, 17.213], [-2.47, 6.401, 17.243], [-0.157, 9.448, 17.216], [1.357, 3.311, 18.149], [3.641, 6.392, 18.136], [-1.182, 5.362, 18.138], [1.105, 8.427, 18.111], [-3.713, 7.419, 18.123], [-1.452, 10.486, 18.162], [-1.052, 2.809, 19.13], [1.239, 5.87, 19.145], [-3.609, 4.826, 19.094], [-1.285, 7.954, 19.092], [-6.114, 6.902, 19.175], [-3.855, 9.963, 19.172], [1.341, 3.319, 20.186], [3.624, 6.4, 20.153], [-1.192, 5.375, 20.057], [1.087, 8.427, 20.142], [-3.687, 7.399, 20.078], [-1.426, 10.466, 20.149], [0.085, 4.34, 21.043], [2.33, 7.44, 21.048], [-2.442, 6.394, 20.727], [-0.16, 9.438, 20.987], [-4.978, 8.428, 21.07], [-2.669, 11.484, 21.077]]}}, {"contact_face": "(0001)", "contact_strains_percent": [2.9, -4.8], "area_angstrom2": 74.5, "formula": "B48Ga64Gd32O106", "electron_barrier_eV": -0.01, "hole_barrier_eV": 4.19, "interface_energy_J_per_m2": -2.62, "rough_electron_barriers_at_the_semiconductors_upper_and_lower_faces_from_the_field_in_its_middle_eV": [0.12, -0.13], "k_mesh": [4, 2, 1], "largest_force_eV_per_angstrom": 0.102, "relaxation_settled": true, "thickest_mixed_layer_angstrom": 0.0, "contact_atoms": 80, "contact_atoms_over_3.6_angstrom_from_the_semiconductors": 41, "structure_from_the_learned_potential": {"lattice_angstrom": [[-1.519, 6.128, 0.0], [-12.153, 0.0, 0.0], [-6.055, 1.083, 37.48]], "species": ["B", "B", "B", "B", "B", "B", "B", "B", "B", "B", "B", "B", "B", "B", "B", "B", "Gd", "Gd", "Gd", "Gd", "Gd", "Gd", "Gd", "Gd", "O", "O", "O", "O", "O", "O", "O", "O", "O", "Ga", "Ga", "Ga", "Ga", "O", "Ga", "O", "O", "O", "Ga", "Ga", "Ga", "O", "O", "O", "O", "O", "O", "O", "O", "Ga", "Ga", "Ga", "Ga", "O", "O", "O", "O", "Ga", "Ga", "Ga", "Ga", "O", "O", "O", "O", "O", "O", "O", "O", "Ga", "Ga", "Ga", "Ga", "O", "O", "O", "O", "Ga", "Ga", "Ga", "Ga", "O", "O", "O", "O", "O", "O", "O", "O", "Ga", "Ga", "Ga", "Ga", "O", "O", "O", "O", "Ga", "Ga", "Ga", "Ga", "O", "O", "O", "O", "O", "O", "O", "O", "Ga", "Ga", "Ga", "Ga", "O", "O", "O", "O", "Ga", "Ga", "Ga", "Ga", "O", "O", "O", "O", "O", "O", "O", "O", "Ga", "Ga", "Ga", "Ga", "O", "O", "O", "O", "Ga", "Ga", "Ga", "Ga", "O", "O", "O", "O", "O", "O", "O", "O", "Ga", "Ga", "Ga", "Ga", "O", "O", "O", "O", "Ga", "Ga", "Ga", "Ga", "O", "O", "O", "O", "O", "O", "O", "O", "Ga", "Ga", "O", "O", "Ga", "Ga", "O", "Ga", "Ga", "Ga", "O", "Ga", "O", "O", "O", "O", "O", "O", "O", "O", "O", "Gd", "Gd", "Gd", "Gd", "Gd", "Gd", "Gd", "Gd", "B", "B", "B", "B", "B", "B", "B", "B", "B", "B", "B", "B", "B", "B", "B", "B", "Gd", "Gd", "Gd", "Gd", "Gd", "Gd", "Gd", "Gd", "B", "B", "B", "B", "B", "B", "B", "B", "B", "B", "B", "B", "B", "B", "B", "B", "Gd", "Gd", "Gd", "Gd", "Gd", "Gd", "Gd", "Gd"], "cartesian_positions_angstrom": [[-7.174, 1.517, -15.036], [-9.889, 4.094, -14.996], [-1.547, 3.072, -15.001], [-4.711, 3.844, -14.976], [-0.77, 0.032, -14.952], [-13.179, 4.866, -14.933], [-7.964, 4.607, -14.93], [-6.666, 3.301, -14.927], [-10.406, 2.294, -14.921], [-4.197, 5.638, -14.923], [-3.422, 2.566, -14.92], [-3.931, 0.786, -14.914], [-9.121, 0.994, -14.9], [-12.429, 1.775, -14.902], [-5.958, 0.229, -14.881], [-11.121, 5.39, -14.867], [-11.819, 3.581, -13.18], [-8.547, 2.812, -13.085], [-2.834, 4.426, -13.056], [-5.308, 2.014, -13.019], [-11.07, 0.491, -13.004], [-6.001, 5.096, -13.0], [-2.113, 1.308, -12.877], [-9.255, 5.758, -12.571], [-7.141, 1.61, -12.116], [-1.42, 3.234, -11.868], [-4.538, 3.752, -11.816], [-10.216, 3.776, -11.78], [-7.528, 4.313, -11.71], [-0.777, 0.08, -11.543], [-3.798, 0.518, -11.449], [-10.29, 0.139, -10.938], [-9.057, 5.976, -10.389], [-7.424, 3.385, -10.123], [-4.425, 3.29, -10.054], [-1.31, 3.211, -10.027], [-10.402, 3.345, -10.006], [-11.911, 2.261, -9.945], [-11.921, 0.341, -9.852], [-5.945, 2.289, -9.844], [-8.896, 2.336, -9.823], [-2.895, 2.339, -9.78], [-3.096, 0.474, -9.577], [-9.054, 0.425, -9.483], [-6.21, 0.467, -9.278], [-1.435, 4.72, -9.005], [-4.5, 4.762, -8.977], [-7.421, 4.688, -8.79], [-10.625, 4.642, -8.737], [-1.503, 0.602, -8.299], [-4.536, 0.644, -8.219], [-10.578, 0.598, -8.198], [-7.589, 0.61, -7.953], [-3.015, 4.914, -7.46], [-12.135, 4.854, -7.41], [-6.07, 4.841, -7.386], [-9.14, 4.849, -7.312], [-12.174, 2.913, -7.22], [-3.024, 2.973, -7.194], [-6.049, 2.931, -7.153], [-9.129, 2.946, -7.122], [-1.525, 1.908, -6.866], [-10.652, 1.918, -6.835], [-4.522, 1.972, -6.801], [-7.598, 2.012, -6.731], [-1.516, 5.216, -6.313], [-10.663, 5.233, -6.242], [-7.578, 5.204, -6.262], [-4.544, 5.218, -6.312], [-10.643, 1.486, -5.068], [-7.59, 1.478, -5.017], [-4.549, 1.469, -5.064], [-1.528, 1.479, -5.091], [-1.519, 4.751, -4.484], [-10.634, 4.751, -4.484], [-7.596, 4.751, -4.484], [-4.557, 4.751, -4.484], [-12.153, 3.757, -4.196], [-9.115, 3.757, -4.196], [-6.076, 3.757, -4.196], [-3.038, 3.757, -4.196], [-12.153, 1.848, -3.866], [-9.115, 1.848, -3.866], [-6.076, 1.848, -3.866], [-3.038, 1.848, -3.866], [-1.519, 6.085, -3.178], [-10.634, 6.085, -3.178], [-7.596, 6.085, -3.178], [-4.557, 6.085, -3.178], [-10.634, 2.013, -2.462], [-7.596, 2.013, -2.462], [-4.557, 2.013, -2.462], [-1.519, 2.013, -2.462], [-10.634, 0.123, -1.775], [-7.596, 0.123, -1.775], [-4.557, 0.123, -1.775], [-1.519, 0.123, -1.775], [-12.153, 4.341, -1.445], [-9.115, 4.341, -1.445], [-6.076, 4.341, -1.445], [-3.038, 4.341, -1.445], [-10.634, 3.348, -1.156], [-7.596, 3.348, -1.156], [-4.557, 3.348, -1.156], [-1.519, 3.348, -1.156], [-12.153, 0.476, -0.616], [-9.115, 0.476, -0.616], [-6.076, 0.476, -0.616], [-3.038, 0.476, -0.616], [-10.634, 2.88, 0.616], [-7.596, 2.88, 0.616], [-4.557, 2.88, 0.616], [-1.519, 2.88, 0.616], [-12.153, 0.008, 1.156], [-9.115, 0.008, 1.156], [-6.076, 0.008, 1.156], [-3.038, 0.008, 1.156], [-12.153, 5.143, 1.445], [-9.115, 5.143, 1.445], [-6.076, 5.143, 1.445], [-3.038, 5.143, 1.445], [-12.153, 3.233, 1.775], [-9.115, 3.233, 1.775], [-6.076, 3.233, 1.775], [-3.038, 3.233, 1.775], [-12.153, 1.343, 2.462], [-9.115, 1.343, 2.462], [-6.076, 1.343, 2.462], [-3.038, 1.343, 2.462], [-10.634, 3.399, 3.178], [-7.596, 3.399, 3.178], [-4.557, 3.399, 3.178], [-1.519, 3.399, 3.178], [-10.634, 1.509, 3.866], [-7.596, 1.509, 3.866], [-4.557, 1.509, 3.866], [-1.519, 1.509, 3.866], [-12.153, 5.727, 4.196], [-9.115, 5.727, 4.196], [-6.076, 5.727, 4.196], [-3.038, 5.727, 4.196], [-10.634, 4.734, 4.484], [-7.596, 4.734, 4.484], [-4.557, 4.734, 4.484], [-1.519, 4.734, 4.484], [-12.151, 1.87, 5.09], [-9.124, 1.85, 5.07], [-6.067, 1.898, 5.051], [-3.037, 1.894, 5.054], [-10.665, 4.251, 6.265], [-7.595, 4.234, 6.258], [-4.567, 4.265, 6.278], [-1.492, 4.258, 6.3], [-3.024, 1.411, 6.792], [-6.078, 1.423, 6.794], [-9.115, 1.355, 6.817], [-12.145, 1.462, 6.864], [-7.566, 0.379, 7.061], [-1.506, 0.402, 7.11], [-4.554, 0.431, 7.176], [-10.66, 0.425, 7.295], [-3.027, 4.617, 7.359], [-9.127, 4.602, 7.35], [-6.108, 4.624, 7.37], [-12.14, 4.605, 7.451], [-9.114, 2.735, 8.112], [-3.074, 2.77, 8.142], [-6.107, 2.746, 8.183], [-12.133, 2.765, 8.303], [-10.6, 4.829, 8.779], [-7.574, 4.719, 8.826], [-4.657, 4.803, 8.831], [-1.567, 4.726, 8.961], [-4.586, 2.953, 9.392], [-10.494, 2.989, 9.473], [-1.617, 1.048, 9.618], [-7.717, 0.983, 9.62], [-7.626, 2.894, 9.633], [-1.672, 2.941, 9.776], [-4.716, 1.115, 9.813], [-3.157, 0.141, 9.894], [-6.213, 0.039, 9.901], [-0.088, 0.113, 10.001], [-10.729, 1.15, 10.13], [-10.729, 6.094, 10.194], [-9.121, 3.292, 10.819], [-3.484, 3.182, 10.907], [-6.36, 2.948, 11.269], [-11.382, 4.687, 11.293], [-0.993, 2.648, 11.574], [-7.375, 5.768, 11.651], [-3.219, 0.058, 11.707], [-1.832, 5.722, 11.739], [-8.731, 0.658, 11.923], [-4.882, 1.555, 12.426], [-8.121, 2.445, 12.795], [-2.445, 3.904, 12.817], [-11.395, 3.17, 12.818], [-5.746, 4.625, 12.816], [-10.607, 0.042, 12.92], [-1.644, 0.879, 12.956], [-8.99, 5.433, 13.025], [-4.36, 3.36, 14.682], [-6.736, 1.115, 14.693], [-3.12, 2.082, 14.7], [-12.744, 4.393, 14.75], [-3.834, 5.159, 14.743], [-6.239, 2.858, 14.744], [-9.527, 3.613, 14.775], [-6.989, 5.951, 14.769], [-11.971, 1.346, 14.78], [-10.012, 1.86, 14.782], [-7.501, 4.163, 14.774], [-3.607, 0.322, 14.78], [-1.075, 2.643, 14.815], [-10.808, 4.92, 14.818], [-1.865, 5.687, 14.852], [-8.782, 0.579, 14.902], [-2.478, 3.887, 16.708], [-1.72, 0.832, 16.714], [-5.676, 4.657, 16.707], [-4.926, 1.602, 16.728], [-8.898, 5.43, 16.724], [-8.133, 2.373, 16.709], [-10.635, 0.067, 16.747], [-11.384, 3.129, 16.736], [-1.097, 2.626, 18.655], [-1.861, 5.686, 18.662], [-4.325, 3.391, 18.665], [-3.568, 0.324, 18.668], [-7.537, 4.163, 18.656], [-6.779, 1.1, 18.649], [-10.771, 4.93, 18.652], [-10.006, 1.864, 18.65], [-3.06, 2.101, 18.663], [-3.818, 5.163, 18.655], [-6.278, 2.871, 18.668], [-7.034, 5.934, 18.661], [-9.514, 3.636, 18.658], [-8.757, 0.572, 18.661], [-12.754, 4.394, 18.658], [-11.998, 1.334, 18.659], [-2.455, 3.89, 20.608], [-1.697, 0.828, 20.592], [-5.687, 4.663, 20.603], [-4.924, 1.6, 20.62], [-8.917, 5.441, 20.585], [-8.159, 2.369, 20.593], [-10.627, 0.073, 20.612], [-11.372, 3.13, 20.606]]}, "structure_relaxed_in_r2scan": {"lattice_angstrom": [[-1.519, 6.128, 0.0], [-12.153, 0.0, 0.0], [-6.022, 1.02, 37.716]], "species": ["B", "B", "B", "B", "B", "B", "B", "B", "B", "B", "B", "B", "B", "B", "B", "B", "Gd", "Gd", "Gd", "Gd", "Gd", "Gd", "Gd", "Gd", "O", "O", "O", "O", "O", "O", "O", "O", "O", "Ga", "Ga", "Ga", "Ga", "O", "Ga", "O", "O", "O", "Ga", "Ga", "Ga", "O", "O", "O", "O", "O", "O", "O", "O", "Ga", "Ga", "Ga", "Ga", "O", "O", "O", "O", "Ga", "Ga", "Ga", "Ga", "O", "O", "O", "O", "O", "O", "O", "O", "Ga", "Ga", "Ga", "Ga", "O", "O", "O", "O", "Ga", "Ga", "Ga", "Ga", "O", "O", "O", "O", "O", "O", "O", "O", "Ga", "Ga", "Ga", "Ga", "O", "O", "O", "O", "Ga", "Ga", "Ga", "Ga", "O", "O", "O", "O", "O", "O", "O", "O", "Ga", "Ga", "Ga", "Ga", "O", "O", "O", "O", "Ga", "Ga", "Ga", "Ga", "O", "O", "O", "O", "O", "O", "O", "O", "Ga", "Ga", "Ga", "Ga", "O", "O", "O", "O", "Ga", "Ga", "Ga", "Ga", "O", "O", "O", "O", "O", "O", "O", "O", "Ga", "Ga", "Ga", "Ga", "O", "O", "O", "O", "Ga", "Ga", "Ga", "Ga", "O", "O", "O", "O", "O", "O", "O", "O", "Ga", "Ga", "O", "O", "Ga", "Ga", "O", "Ga", "Ga", "Ga", "O", "Ga", "O", "O", "O", "O", "O", "O", "O", "O", "O", "Gd", "Gd", "Gd", "Gd", "Gd", "Gd", "Gd", "Gd", "B", "B", "B", "B", "B", "B", "B", "B", "B", "B", "B", "B", "B", "B", "B", "B", "Gd", "Gd", "Gd", "Gd", "Gd", "Gd", "Gd", "Gd", "B", "B", "B", "B", "B", "B", "B", "B", "B", "B", "B", "B", "B", "B", "B", "B", "Gd", "Gd", "Gd", "Gd", "Gd", "Gd", "Gd", "Gd"], "cartesian_positions_angstrom": [[-7.222, 1.531, -15.056], [-9.874, 4.142, -15.048], [-1.6, 3.088, -15.04], [-4.718, 3.874, -14.99], [-0.813, 0.06, -14.997], [-13.236, 4.882, -14.98], [-7.999, 4.631, -14.989], [-6.708, 3.33, -14.966], [-10.406, 2.32, -14.993], [-4.204, 5.673, -15.031], [-3.434, 2.599, -14.999], [-3.92, 0.823, -14.948], [-9.118, 1.028, -15.015], [-12.478, 1.793, -14.972], [-6.012, 0.239, -14.94], [-11.078, 5.438, -14.908], [-11.834, 3.599, -13.25], [-8.608, 2.826, -13.132], [-2.847, 4.473, -13.091], [-5.335, 2.036, -13.064], [-11.085, 0.512, -13.098], [-6.016, 5.141, -13.04], [-2.118, 1.343, -12.923], [-9.29, 5.772, -12.563], [-7.2, 1.652, -12.081], [-1.435, 3.26, -11.848], [-4.557, 3.755, -11.786], [-10.258, 3.789, -11.741], [-7.565, 4.339, -11.713], [-0.828, 0.09, -11.474], [-3.812, 0.488, -11.34], [-10.303, 0.168, -10.898], [-9.069, 5.995, -10.356], [-7.443, 3.356, -10.173], [-4.436, 3.285, -10.046], [-1.335, 3.224, -10.033], [-10.435, 3.338, -10.0], [-11.945, 2.264, -9.848], [-11.922, 0.341, -9.906], [-5.958, 2.298, -9.785], [-8.918, 2.355, -9.742], [-2.905, 2.36, -9.691], [-3.085, 0.474, -9.569], [-9.065, 0.446, -9.479], [-6.198, 0.462, -9.289], [-1.433, 4.734, -8.964], [-4.5, 4.743, -8.913], [-7.429, 4.669, -8.784], [-10.622, 4.635, -8.704], [-1.538, 0.602, -8.228], [-4.537, 0.631, -8.181], [-10.554, 0.602, -8.141], [-7.561, 0.606, -7.927], [-3.014, 4.916, -7.465], [-12.13, 4.872, -7.416], [-6.058, 4.836, -7.409], [-9.126, 4.848, -7.338], [-12.169, 2.932, -7.124], [-3.02, 2.984, -7.101], [-6.04, 2.938, -7.074], [-9.121, 2.957, -7.038], [-1.522, 1.915, -6.857], [-10.645, 1.928, -6.828], [-4.518, 1.96, -6.805], [-7.59, 2.006, -6.736], [-1.514, 5.222, -6.289], [-10.648, 5.234, -6.222], [-7.566, 5.199, -6.247], [-4.546, 5.22, -6.283], [-10.64, 1.498, -5.037], [-7.589, 1.493, -4.994], [-4.549, 1.483, -5.038], [-1.524, 1.491, -5.056], [-1.519, 4.751, -4.484], [-10.634, 4.751, -4.484], [-7.596, 4.751, -4.484], [-4.557, 4.751, -4.484], [-12.153, 3.757, -4.196], [-9.115, 3.757, -4.196], [-6.076, 3.757, -4.196], [-3.038, 3.757, -4.196], [-12.153, 1.848, -3.866], [-9.115, 1.848, -3.866], [-6.076, 1.848, -3.866], [-3.038, 1.848, -3.866], [-1.519, 6.085, -3.178], [-10.634, 6.085, -3.178], [-7.596, 6.085, -3.178], [-4.557, 6.085, -3.178], [-10.634, 2.013, -2.462], [-7.596, 2.013, -2.462], [-4.557, 2.013, -2.462], [-1.519, 2.013, -2.462], [-10.634, 0.123, -1.775], [-7.596, 0.123, -1.775], [-4.557, 0.123, -1.775], [-1.519, 0.123, -1.775], [-12.153, 4.341, -1.445], [-9.115, 4.341, -1.445], [-6.076, 4.341, -1.445], [-3.038, 4.341, -1.445], [-10.634, 3.348, -1.156], [-7.596, 3.348, -1.156], [-4.557, 3.348, -1.156], [-1.519, 3.348, -1.156], [-12.153, 0.476, -0.616], [-9.115, 0.476, -0.616], [-6.076, 0.476, -0.616], [-3.038, 0.476, -0.616], [-10.634, 2.88, 0.616], [-7.596, 2.88, 0.616], [-4.557, 2.88, 0.616], [-1.519, 2.88, 0.616], [-12.153, 0.008, 1.156], [-9.115, 0.008, 1.156], [-6.076, 0.008, 1.156], [-3.038, 0.008, 1.156], [-12.153, 5.143, 1.445], [-9.115, 5.143, 1.445], [-6.076, 5.143, 1.445], [-3.038, 5.143, 1.445], [-12.153, 3.233, 1.775], [-9.115, 3.233, 1.775], [-6.076, 3.233, 1.775], [-3.038, 3.233, 1.775], [-12.153, 1.343, 2.462], [-9.115, 1.343, 2.462], [-6.076, 1.343, 2.462], [-3.038, 1.343, 2.462], [-10.634, 3.399, 3.178], [-7.596, 3.399, 3.178], [-4.557, 3.399, 3.178], [-1.519, 3.399, 3.178], [-10.634, 1.509, 3.866], [-7.596, 1.509, 3.866], [-4.557, 1.509, 3.866], [-1.519, 1.509, 3.866], [-12.153, 5.727, 4.196], [-9.115, 5.727, 4.196], [-6.076, 5.727, 4.196], [-3.038, 5.727, 4.196], [-10.634, 4.734, 4.484], [-7.596, 4.734, 4.484], [-4.557, 4.734, 4.484], [-1.519, 4.734, 4.484], [-12.156, 1.856, 5.056], [-9.125, 1.838, 5.041], [-6.068, 1.89, 5.013], [-3.04, 1.876, 5.028], [-10.664, 4.213, 6.216], [-7.602, 4.227, 6.228], [-4.568, 4.27, 6.255], [-1.51, 4.253, 6.274], [-3.033, 1.439, 6.812], [-6.084, 1.424, 6.782], [-9.13, 1.386, 6.836], [-12.157, 1.483, 6.873], [-7.581, 0.392, 6.973], [-1.516, 0.407, 7.043], [-4.561, 0.425, 7.086], [-10.675, 0.418, 7.193], [-3.035, 4.612, 7.396], [-9.136, 4.603, 7.344], [-6.11, 4.626, 7.363], [-12.141, 4.598, 7.428], [-9.143, 2.752, 8.114], [-3.132, 2.782, 8.129], [-6.125, 2.752, 8.121], [-12.125, 2.802, 8.251], [-10.575, 4.905, 8.65], [-7.586, 4.74, 8.756], [-4.67, 4.812, 8.808], [-1.609, 4.749, 8.925], [-4.705, 2.974, 9.484], [-10.582, 3.151, 9.62], [-1.625, 1.079, 9.557], [-7.698, 0.973, 9.597], [-7.659, 2.883, 9.555], [-1.749, 2.97, 9.82], [-4.703, 1.097, 9.757], [-3.141, 0.151, 9.885], [-6.196, 0.026, 9.886], [-0.099, 0.15, 9.987], [-10.735, 1.18, 10.088], [-10.752, 6.108, 10.133], [-9.04, 3.288, 10.796], [-3.459, 3.187, 10.875], [-6.227, 2.986, 11.03], [-11.381, 4.479, 10.959], [-0.998, 2.603, 11.565], [-7.316, 5.701, 11.605], [-3.19, 0.047, 11.693], [-1.837, 5.681, 11.689], [-8.746, 0.524, 11.883], [-4.862, 1.524, 12.402], [-8.151, 2.385, 12.784], [-2.404, 3.874, 12.868], [-11.362, 3.137, 12.86], [-5.696, 4.562, 12.788], [-10.618, 0.008, 12.922], [-1.607, 0.87, 12.994], [-8.939, 5.361, 13.028], [-4.349, 3.322, 14.742], [-6.694, 1.079, 14.677], [-3.132, 2.039, 14.755], [-12.713, 4.365, 14.781], [-3.837, 5.117, 14.789], [-6.214, 2.814, 14.753], [-9.506, 3.569, 14.804], [-6.948, 5.912, 14.776], [-11.929, 1.316, 14.831], [-9.999, 1.814, 14.792], [-7.459, 4.111, 14.805], [-3.596, 0.278, 14.793], [-1.025, 2.618, 14.857], [-10.798, 4.881, 14.817], [-1.834, 5.649, 14.878], [-8.77, 0.536, 14.894], [-2.474, 3.84, 16.772], [-1.697, 0.796, 16.781], [-5.659, 4.607, 16.785], [-4.913, 1.567, 16.803], [-8.857, 5.393, 16.762], [-8.103, 2.33, 16.772], [-10.607, 0.023, 16.812], [-11.347, 3.104, 16.794], [-1.068, 2.594, 18.757], [-1.826, 5.647, 18.748], [-4.317, 3.352, 18.781], [-3.549, 0.283, 18.746], [-7.533, 4.125, 18.762], [-6.765, 1.056, 18.761], [-10.758, 4.893, 18.788], [-10.0, 1.824, 18.754], [-3.046, 2.064, 18.766], [-3.813, 5.121, 18.761], [-6.257, 2.834, 18.782], [-7.028, 5.892, 18.752], [-9.494, 3.601, 18.725], [-8.742, 0.529, 18.747], [-12.724, 4.361, 18.765], [-11.956, 1.304, 18.748], [-2.431, 3.854, 20.731], [-1.656, 0.791, 20.688], [-5.672, 4.642, 20.749], [-4.894, 1.547, 20.745], [-8.913, 5.401, 20.717], [-8.152, 2.328, 20.705], [-10.615, 0.036, 20.759], [-11.358, 3.082, 20.747]]}}, {"contact_face": "(10-10)", "contact_strains_percent": [-0.1, -4.9], "area_angstrom2": 74.5, "formula": "B48Ga64Gd31O106", "electron_barrier_eV": -0.21, "hole_barrier_eV": 4.39, "interface_energy_J_per_m2": -2.71, "rough_electron_barriers_at_the_semiconductors_upper_and_lower_faces_from_the_field_in_its_middle_eV": [-0.52, 0.1], "k_mesh": [4, 2, 1], "largest_force_eV_per_angstrom": 0.08, "relaxation_settled": true, "thickest_mixed_layer_angstrom": 1.3, "contact_atoms": 79, "contact_atoms_over_3.6_angstrom_from_the_semiconductors": 49, "structure_from_the_learned_potential": {"lattice_angstrom": [[-1.519, 6.128, 0.0], [-12.153, 0.0, 0.0], [2.319, 1.695, 38.673]], "species": ["Gd", "Gd", "Gd", "Gd", "Gd", "Gd", "B", "B", "B", "B", "B", "B", "B", "B", "B", "B", "B", "B", "Gd", "O", "Gd", "Gd", "Gd", "Gd", "Gd", "O", "O", "O", "O", "O", "O", "O", "O", "Ga", "Ga", "Ga", "O", "O", "Ga", "Ga", "O", "O", "Ga", "Ga", "Ga", "O", "O", "O", "O", "O", "O", "O", "O", "Ga", "Ga", "Ga", "Ga", "O", "O", "O", "O", "Ga", "Ga", "Ga", "Ga", "O", "O", "O", "O", "O", "O", "O", "O", "Ga", "Ga", "Ga", "Ga", "O", "O", "O", "O", "Ga", "Ga", "Ga", "Ga", "O", "O", "O", "O", "O", "O", "O", "O", "Ga", "Ga", "Ga", "Ga", "O", "O", "O", "O", "Ga", "Ga", "Ga", "Ga", "O", "O", "O", "O", "O", "O", "O", "O", "Ga", "Ga", "Ga", "Ga", "O", "O", "O", "O", "Ga", "Ga", "Ga", "Ga", "O", "O", "O", "O", "O", "O", "O", "O", "Ga", "Ga", "Ga", "Ga", "O", "O", "O", "O", "Ga", "Ga", "Ga", "Ga", "O", "O", "O", "O", "O", "O", "O", "O", "Ga", "Ga", "Ga", "Ga", "O", "O", "O", "O", "Ga", "Ga", "Ga", "Ga", "O", "O", "O", "O", "O", "O", "O", "O", "Ga", "Ga", "Ga", "Ga", "O", "O", "O", "Ga", "O", "Ga", "Ga", "Ga", "O", "O", "O", "O", "O", "O", "O", "O", "Gd", "Gd", "Gd", "Gd", "Gd", "O", "Gd", "Gd", "B", "B", "B", "B", "B", "B", "B", "B", "B", "B", "B", "B", "Gd", "Gd", "Gd", "Gd", "Gd", "Gd", "B", "B", "B", "B", "B", "B", "B", "B", "B", "B", "B", "B", "Gd", "Gd", "Gd", "Gd", "Gd", "Gd", "B", "B", "B", "B", "B", "B", "B", "B", "B", "B", "B", "B"], "cartesian_positions_angstrom": [[-12.474, 5.125, -16.367], [-11.588, 2.057, -16.303], [-4.141, 4.072, -16.276], [-6.945, 0.024, -16.28], [-3.358, 0.982, -16.208], [-7.871, 3.039, -16.138], [-9.309, 0.93, -15.766], [-10.19, 4.272, -15.514], [-1.782, 3.051, -15.421], [-1.037, -0.001, -15.364], [-5.484, 2.063, -14.814], [-6.413, 5.078, -14.794], [-2.182, 4.602, -14.678], [-10.558, 5.714, -14.711], [-1.268, 1.539, -14.579], [-5.891, 3.587, -14.461], [-5.191, 0.514, -14.258], [-8.84, 1.165, -14.235], [-12.106, 3.577, -13.412], [-8.467, 2.13, -13.357], [-3.165, 2.68, -13.18], [-8.864, 4.507, -13.032], [-0.361, -0.011, -12.534], [-5.444, 5.275, -12.318], [-6.508, 1.854, -12.25], [-1.625, 3.843, -11.914], [-10.582, 3.812, -11.932], [-4.681, 3.298, -11.749], [-7.284, 3.941, -11.643], [-2.07, 0.038, -11.229], [-7.547, 0.143, -10.981], [-10.908, 0.139, -10.851], [-4.74, 0.344, -10.717], [-10.68, 3.263, -10.2], [-1.547, 3.389, -10.136], [-9.185, 0.291, -10.008], [-12.236, 2.293, -10.035], [-9.167, 2.242, -9.984], [-7.719, 3.357, -9.939], [-4.595, 3.166, -9.907], [-6.223, 2.287, -9.825], [-2.996, 2.315, -9.823], [-3.107, 0.426, -9.582], [-6.188, 0.386, -9.469], [-12.061, 0.505, -9.345], [-10.689, 4.712, -9.031], [-4.612, 4.686, -8.88], [-1.584, 4.713, -8.868], [-7.639, 4.708, -8.764], [-1.528, 0.61, -8.224], [-7.603, 0.592, -8.129], [-4.557, 0.616, -8.113], [-10.643, 0.61, -8.098], [-12.149, 4.864, -7.434], [-3.04, 4.85, -7.404], [-9.122, 4.907, -7.373], [-6.074, 4.884, -7.358], [-12.156, 2.926, -7.261], [-9.112, 2.965, -7.223], [-6.074, 2.952, -7.167], [-3.06, 2.936, -7.166], [-7.604, 1.945, -6.828], [-1.529, 1.956, -6.834], [-4.571, 1.938, -6.78], [-10.62, 1.977, -6.81], [-1.519, 5.187, -6.289], [-10.652, 5.17, -6.294], [-7.593, 5.235, -6.251], [-4.538, 5.23, -6.277], [-10.634, 1.501, -5.061], [-7.604, 1.493, -5.066], [-4.558, 1.472, -5.037], [-1.515, 1.491, -5.078], [-1.519, 4.751, -4.484], [-10.634, 4.751, -4.484], [-7.596, 4.751, -4.484], [-4.557, 4.751, -4.484], [-12.153, 3.757, -4.196], [-9.115, 3.757, -4.196], [-6.076, 3.757, -4.196], [-3.038, 3.757, -4.196], [-12.153, 1.848, -3.866], [-9.115, 1.848, -3.866], [-6.076, 1.848, -3.866], [-3.038, 1.848, -3.866], [-1.519, 6.085, -3.178], [-10.634, 6.085, -3.178], [-7.596, 6.085, -3.178], [-4.557, 6.085, -3.178], [-10.634, 2.013, -2.462], [-7.596, 2.013, -2.462], [-4.557, 2.013, -2.462], [-1.519, 2.013, -2.462], [-10.634, 0.123, -1.775], [-7.596, 0.123, -1.775], [-4.557, 0.123, -1.775], [-1.519, 0.123, -1.775], [-12.153, 4.341, -1.445], [-9.115, 4.341, -1.445], [-6.076, 4.341, -1.445], [-3.038, 4.341, -1.445], [-10.634, 3.348, -1.156], [-7.596, 3.348, -1.156], [-4.557, 3.348, -1.156], [-1.519, 3.348, -1.156], [-12.153, 0.476, -0.616], [-9.115, 0.476, -0.616], [-6.076, 0.476, -0.616], [-3.038, 0.476, -0.616], [-10.634, 2.88, 0.616], [-7.596, 2.88, 0.616], [-4.557, 2.88, 0.616], [-1.519, 2.88, 0.616], [-12.153, 0.008, 1.156], [-9.115, 0.008, 1.156], [-6.076, 0.008, 1.156], [-3.038, 0.008, 1.156], [-12.153, 5.143, 1.445], [-9.115, 5.143, 1.445], [-6.076, 5.143, 1.445], [-3.038, 5.143, 1.445], [-12.153, 3.233, 1.775], [-9.115, 3.233, 1.775], [-6.076, 3.233, 1.775], [-3.038, 3.233, 1.775], [-12.153, 1.343, 2.462], [-9.115, 1.343, 2.462], [-6.076, 1.343, 2.462], [-3.038, 1.343, 2.462], [-10.634, 3.399, 3.178], [-7.596, 3.399, 3.178], [-4.557, 3.399, 3.178], [-1.519, 3.399, 3.178], [-10.634, 1.509, 3.866], [-7.596, 1.509, 3.866], [-4.557, 1.509, 3.866], [-1.519, 1.509, 3.866], [-12.153, 5.727, 4.196], [-9.115, 5.727, 4.196], [-6.076, 5.727, 4.196], [-3.038, 5.727, 4.196], [-10.634, 4.734, 4.484], [-7.596, 4.734, 4.484], [-4.557, 4.734, 4.484], [-1.519, 4.734, 4.484], [-12.149, 1.888, 5.063], [-9.111, 1.888, 5.046], [-6.078, 1.878, 5.071], [-3.037, 1.867, 5.103], [-10.632, 4.292, 6.275], [-7.564, 4.309, 6.296], [-4.563, 4.278, 6.318], [-1.555, 4.249, 6.294], [-9.129, 1.33, 6.744], [-6.048, 1.394, 6.801], [-12.159, 1.409, 6.799], [-3.008, 1.451, 6.874], [-10.65, 0.384, 7.153], [-1.506, 0.417, 7.213], [-4.533, 0.454, 7.248], [-7.582, 0.442, 7.224], [-9.098, 4.648, 7.348], [-12.178, 4.595, 7.37], [-6.055, 4.67, 7.441], [-3.047, 4.621, 7.453], [-9.114, 2.714, 8.051], [-12.124, 2.755, 8.145], [-6.072, 2.718, 8.204], [-3.041, 2.775, 8.294], [-10.509, 4.777, 8.809], [-7.536, 4.721, 8.884], [-1.434, 4.798, 8.906], [-4.515, 4.784, 8.953], [-7.684, 2.802, 9.312], [-10.577, 2.948, 9.41], [-4.602, 2.871, 9.521], [-1.408, 3.0, 9.738], [-10.506, 1.056, 9.763], [-1.538, 1.101, 9.854], [-4.508, 1.003, 9.999], [-12.131, 0.17, 9.959], [-7.441, 1.012, 9.984], [-10.51, 6.131, 10.016], [-7.495, 6.034, 10.196], [-4.5, 6.14, 10.226], [-8.94, 2.987, 10.816], [-11.849, 3.125, 10.823], [-5.45, 3.232, 11.168], [-2.318, 3.482, 11.34], [-10.861, 5.791, 11.765], [-12.02, 0.196, 11.808], [-7.536, 5.307, 11.853], [-4.419, 5.864, 12.03], [-10.427, 1.72, 12.189], [-7.249, 3.132, 12.371], [-12.641, 4.433, 12.536], [-3.881, 3.701, 12.852], [-1.399, 0.909, 13.267], [-6.707, 1.24, 13.376], [-9.432, 5.434, 13.409], [-4.671, 0.15, 13.45], [-11.147, 3.219, 14.319], [-10.415, 0.145, 14.51], [-2.972, 2.189, 14.763], [-7.4, 4.251, 14.777], [-6.726, 1.244, 14.857], [-3.599, 5.263, 14.85], [-10.909, 1.645, 14.85], [-11.556, 4.744, 14.961], [-3.288, 3.728, 15.578], [-2.505, 0.676, 15.61], [-7.852, 5.795, 15.634], [-7.094, 2.737, 15.66], [-0.889, 2.754, 16.307], [-1.622, 5.798, 16.379], [-9.424, 3.694, 16.393], [-5.546, 4.751, 16.465], [-8.708, 0.653, 16.489], [-4.781, 1.724, 16.527], [-7.862, 5.784, 17.505], [-7.11, 2.731, 17.509], [-10.872, 1.698, 17.751], [-2.481, 0.681, 17.489], [-11.598, 4.749, 17.727], [-3.214, 3.742, 17.474], [-6.715, 1.186, 18.421], [-7.47, 4.263, 18.426], [-11.252, 3.22, 18.47], [-2.846, 2.214, 18.356], [-10.503, 0.153, 18.483], [-3.605, 5.28, 18.35], [-8.964, 2.22, 19.434], [-9.711, 5.275, 19.44], [-1.371, 4.238, 19.405], [-5.166, 3.237, 19.388], [-0.615, 1.186, 19.405], [-4.417, 0.154, 19.398], [-6.664, 1.197, 20.344], [-7.42, 4.278, 20.382], [-11.266, 3.221, 20.485], [-2.881, 2.204, 20.363], [-10.523, 0.149, 20.463], [-3.646, 5.265, 20.376], [-7.026, 2.73, 21.232], [-7.803, 5.823, 21.326], [-11.64, 4.737, 21.339], [-3.267, 3.733, 21.111], [-10.906, 1.701, 21.339], [-2.514, 0.666, 21.089]]}, "structure_relaxed_in_r2scan": {"lattice_angstrom": [[-1.519, 6.128, 0.0], [-12.153, 0.0, 0.0], [2.242, 1.68, 38.877]], "species": ["Gd", "Gd", "Gd", "Gd", "Gd", "Gd", "B", "B", "B", "B", "B", "B", "B", "B", "B", "B", "B", "B", "Gd", "O", "Gd", "Gd", "Gd", "Gd", "Gd", "O", "O", "O", "O", "O", "O", "O", "O", "Ga", "Ga", "Ga", "O", "O", "Ga", "Ga", "O", "O", "Ga", "Ga", "Ga", "O", "O", "O", "O", "O", "O", "O", "O", "Ga", "Ga", "Ga", "Ga", "O", "O", "O", "O", "Ga", "Ga", "Ga", "Ga", "O", "O", "O", "O", "O", "O", "O", "O", "Ga", "Ga", "Ga", "Ga", "O", "O", "O", "O", "Ga", "Ga", "Ga", "Ga", "O", "O", "O", "O", "O", "O", "O", "O", "Ga", "Ga", "Ga", "Ga", "O", "O", "O", "O", "Ga", "Ga", "Ga", "Ga", "O", "O", "O", "O", "O", "O", "O", "O", "Ga", "Ga", "Ga", "Ga", "O", "O", "O", "O", "Ga", "Ga", "Ga", "Ga", "O", "O", "O", "O", "O", "O", "O", "O", "Ga", "Ga", "Ga", "Ga", "O", "O", "O", "O", "Ga", "Ga", "Ga", "Ga", "O", "O", "O", "O", "O", "O", "O", "O", "Ga", "Ga", "Ga", "Ga", "O", "O", "O", "O", "Ga", "Ga", "Ga", "Ga", "O", "O", "O", "O", "O", "O", "O", "O", "Ga", "Ga", "Ga", "Ga", "O", "O", "O", "Ga", "O", "Ga", "Ga", "Ga", "O", "O", "O", "O", "O", "O", "O", "O", "Gd", "Gd", "Gd", "Gd", "Gd", "O", "Gd", "Gd", "B", "B", "B", "B", "B", "B", "B", "B", "B", "B", "B", "B", "Gd", "Gd", "Gd", "Gd", "Gd", "Gd", "B", "B", "B", "B", "B", "B", "B", "B", "B", "B", "B", "B", "Gd", "Gd", "Gd", "Gd", "Gd", "Gd", "B", "B", "B", "B", "B", "B", "B", "B", "B", "B", "B", "B"], "cartesian_positions_angstrom": [[-12.425, 5.124, -16.415], [-11.499, 2.089, -16.398], [-4.121, 4.092, -16.354], [-6.843, 0.059, -16.368], [-3.34, 0.979, -16.299], [-7.802, 3.055, -16.314], [-9.219, 0.945, -15.85], [-10.091, 4.333, -15.656], [-1.771, 3.051, -15.528], [-0.988, 0.017, -15.433], [-5.455, 2.07, -14.832], [-6.418, 5.079, -14.791], [-2.136, 4.604, -14.723], [-10.454, 5.714, -14.775], [-1.237, 1.547, -14.666], [-5.899, 3.581, -14.474], [-5.149, 0.523, -14.256], [-8.816, 1.15, -14.277], [-12.131, 3.551, -13.424], [-8.533, 2.094, -13.329], [-3.175, 2.678, -13.25], [-8.835, 4.409, -13.139], [-0.362, 0.004, -12.632], [-5.433, 5.278, -12.328], [-6.495, 1.814, -12.276], [-1.634, 3.826, -11.904], [-10.581, 3.855, -11.898], [-4.678, 3.267, -11.731], [-7.279, 3.951, -11.627], [-2.017, 0.036, -11.131], [-7.555, 0.168, -10.899], [-10.914, 0.141, -10.836], [-4.743, 0.344, -10.667], [-10.689, 3.286, -10.194], [-1.571, 3.383, -10.148], [-9.212, 0.301, -10.042], [-12.239, 2.316, -9.964], [-9.185, 2.255, -9.916], [-7.723, 3.36, -9.954], [-4.607, 3.172, -9.912], [-6.228, 2.303, -9.758], [-3.01, 2.33, -9.727], [-3.112, 0.435, -9.59], [-6.211, 0.395, -9.461], [-12.09, 0.499, -9.38], [-10.698, 4.728, -8.974], [-4.62, 4.682, -8.836], [-1.588, 4.707, -8.846], [-7.656, 4.7, -8.738], [-1.531, 0.608, -8.183], [-7.583, 0.601, -8.065], [-4.562, 0.612, -8.067], [-10.698, 0.616, -8.071], [-12.158, 4.881, -7.45], [-3.047, 4.857, -7.417], [-9.139, 4.914, -7.384], [-6.082, 4.894, -7.368], [-12.165, 2.953, -7.172], [-9.124, 2.976, -7.135], [-6.077, 2.972, -7.078], [-3.061, 2.952, -7.074], [-7.606, 1.962, -6.818], [-1.532, 1.957, -6.839], [-4.574, 1.943, -6.777], [-10.635, 1.974, -6.812], [-1.529, 5.194, -6.266], [-10.663, 5.192, -6.27], [-7.601, 5.232, -6.229], [-4.543, 5.235, -6.253], [-10.635, 1.512, -5.034], [-7.604, 1.508, -5.032], [-4.56, 1.486, -5.009], [-1.516, 1.507, -5.05], [-1.519, 4.751, -4.484], [-10.634, 4.751, -4.484], [-7.596, 4.751, -4.484], [-4.557, 4.751, -4.484], [-12.153, 3.757, -4.196], [-9.115, 3.757, -4.196], [-6.076, 3.757, -4.196], [-3.038, 3.757, -4.196], [-12.153, 1.848, -3.866], [-9.115, 1.848, -3.866], [-6.076, 1.848, -3.866], [-3.038, 1.848, -3.866], [-1.519, 6.085, -3.178], [-10.634, 6.085, -3.178], [-7.596, 6.085, -3.178], [-4.557, 6.085, -3.178], [-10.634, 2.013, -2.462], [-7.596, 2.013, -2.462], [-4.557, 2.013, -2.462], [-1.519, 2.013, -2.462], [-10.634, 0.123, -1.775], [-7.596, 0.123, -1.775], [-4.557, 0.123, -1.775], [-1.519, 0.123, -1.775], [-12.153, 4.341, -1.445], [-9.115, 4.341, -1.445], [-6.076, 4.341, -1.445], [-3.038, 4.341, -1.445], [-10.634, 3.348, -1.156], [-7.596, 3.348, -1.156], [-4.557, 3.348, -1.156], [-1.519, 3.348, -1.156], [-12.153, 0.476, -0.616], [-9.115, 0.476, -0.616], [-6.076, 0.476, -0.616], [-3.038, 0.476, -0.616], [-10.634, 2.88, 0.616], [-7.596, 2.88, 0.616], [-4.557, 2.88, 0.616], [-1.519, 2.88, 0.616], [-12.153, 0.008, 1.156], [-9.115, 0.008, 1.156], [-6.076, 0.008, 1.156], [-3.038, 0.008, 1.156], [-12.153, 5.143, 1.445], [-9.115, 5.143, 1.445], [-6.076, 5.143, 1.445], [-3.038, 5.143, 1.445], [-12.153, 3.233, 1.775], [-9.115, 3.233, 1.775], [-6.076, 3.233, 1.775], [-3.038, 3.233, 1.775], [-12.153, 1.343, 2.462], [-9.115, 1.343, 2.462], [-6.076, 1.343, 2.462], [-3.038, 1.343, 2.462], [-10.634, 3.399, 3.178], [-7.596, 3.399, 3.178], [-4.557, 3.399, 3.178], [-1.519, 3.399, 3.178], [-10.634, 1.509, 3.866], [-7.596, 1.509, 3.866], [-4.557, 1.509, 3.866], [-1.519, 1.509, 3.866], [-12.153, 5.727, 4.196], [-9.115, 5.727, 4.196], [-6.076, 5.727, 4.196], [-3.038, 5.727, 4.196], [-10.634, 4.734, 4.484], [-7.596, 4.734, 4.484], [-4.557, 4.734, 4.484], [-1.519, 4.734, 4.484], [-12.147, 1.873, 5.027], [-9.111, 1.872, 5.015], [-6.077, 1.865, 5.038], [-3.035, 1.853, 5.064], [-10.619, 4.277, 6.25], [-7.553, 4.296, 6.273], [-4.557, 4.273, 6.294], [-1.544, 4.243, 6.272], [-9.122, 1.346, 6.747], [-6.042, 1.417, 6.805], [-12.151, 1.411, 6.792], [-3.004, 1.456, 6.871], [-10.641, 0.376, 7.084], [-1.502, 0.405, 7.134], [-4.528, 0.448, 7.18], [-7.572, 0.436, 7.153], [-9.085, 4.647, 7.345], [-12.164, 4.588, 7.37], [-6.044, 4.67, 7.446], [-3.041, 4.615, 7.455], [-9.089, 2.724, 8.029], [-12.1, 2.754, 8.108], [-6.064, 2.728, 8.194], [-3.046, 2.777, 8.265], [-10.52, 4.783, 8.77], [-7.544, 4.745, 8.849], [-1.43, 4.794, 8.875], [-4.514, 4.795, 8.924], [-7.675, 2.826, 9.324], [-10.563, 2.953, 9.411], [-4.592, 2.88, 9.544], [-1.419, 2.988, 9.734], [-10.501, 1.05, 9.719], [-1.536, 1.092, 9.776], [-4.498, 1.003, 9.967], [-12.128, 0.176, 9.929], [-7.453, 1.021, 9.964], [-10.512, 6.126, 10.001], [-7.495, 6.058, 10.184], [-4.488, 6.144, 10.226], [-8.974, 3.026, 10.764], [-11.871, 3.105, 10.78], [-5.49, 3.229, 11.149], [-2.363, 3.449, 11.298], [-10.873, 5.757, 11.731], [-12.045, 0.188, 11.759], [-7.562, 5.336, 11.831], [-4.408, 5.867, 12.018], [-10.436, 1.707, 12.182], [-7.292, 3.138, 12.406], [-12.671, 4.402, 12.518], [-3.887, 3.678, 12.917], [-1.366, 0.915, 13.316], [-6.65, 1.258, 13.455], [-9.43, 5.467, 13.431], [-4.64, 0.162, 13.444], [-11.208, 3.197, 14.322], [-10.469, 0.126, 14.5], [-2.979, 2.19, 14.835], [-7.452, 4.265, 14.787], [-6.746, 1.264, 14.92], [-3.618, 5.265, 14.913], [-10.938, 1.636, 14.819], [-11.565, 4.736, 14.941], [-3.275, 3.721, 15.63], [-2.474, 0.675, 15.674], [-7.908, 5.801, 15.687], [-7.113, 2.736, 15.724], [-0.87, 2.749, 16.388], [-1.62, 5.792, 16.475], [-9.44, 3.662, 16.403], [-5.591, 4.746, 16.489], [-8.746, 0.646, 16.556], [-4.795, 1.692, 16.61], [-7.908, 5.772, 17.558], [-7.13, 2.728, 17.577], [-10.872, 1.686, 17.88], [-2.464, 0.678, 17.553], [-11.593, 4.745, 17.845], [-3.223, 3.738, 17.541], [-6.728, 1.18, 18.489], [-7.489, 4.25, 18.468], [-11.247, 3.213, 18.548], [-2.864, 2.204, 18.407], [-10.504, 0.149, 18.59], [-3.616, 5.274, 18.397], [-8.952, 2.22, 19.555], [-9.701, 5.277, 19.541], [-1.381, 4.228, 19.464], [-5.198, 3.227, 19.439], [-0.629, 1.182, 19.508], [-4.46, 0.136, 19.441], [-6.68, 1.195, 20.419], [-7.446, 4.27, 20.486], [-11.269, 3.223, 20.628], [-2.913, 2.197, 20.417], [-10.534, 0.144, 20.594], [-3.666, 5.256, 20.43], [-7.023, 2.718, 21.334], [-7.801, 5.823, 21.402], [-11.683, 4.729, 21.451], [-3.259, 3.734, 21.148], [-10.935, 1.685, 21.439], [-2.555, 0.649, 21.122]]}}], "notes_on_the_results": {"notes": ["in cells 1 and 3 one or more of the contact's atoms have at least four O neighbours, as in their oxide, which the mixed layer's thickness can miss; the barrier is that of this reacted interface", "in cells 1, 2 and 3 the two interfaces together hold much more O than the semiconductor's formula gives, as the search could add and remove atoms; a real contact with less O to draw on could have another barrier", "at electron barriers under 0.31 eV the Fermi level is inside r²SCAN's own conduction band, whose electrons may hold the barrier up", "a negative interface energy may mean that the two crystals gain by reacting, or may come from where a free chemical potential was put in its range. The barrier is that of the arrangements found, and another search could give a different one", "the search could add or remove atoms at the chemical potentials given, as if from a reservoir, and the interface energy includes what that gained; had the two crystals been their only source, with pure elements left over, the same cells would give −0.21 J/m², or less if those elements reacted in turn", "the valence edge is the highest level on the k-mesh, without spin–orbit coupling, so the gap and the hole barrier may be a little over this method's converged values"]}, "run_times": ["structure search with the learned potential PET-MAD, 5 runs (188 to 250 atoms): 1,067 to 2,167 s each on 16 vCPUs (AMD EPYC).", "r²SCAN relaxation in our DFT code, 3 runs (249 to 250 atoms): 3,237 to 5,223 s each on 16 vCPUs (Intel Xeon).", "r²SCAN single point in our DFT code (249 atoms): 893 s on 60 vCPUs (Intel Xeon).", "r²SCAN single point in our DFT code, 2 runs (249 to 250 atoms): 2,158 to 2,469 s each on 16 vCPUs (Intel Xeon)."]}